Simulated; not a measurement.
{"formula": "RbV5Te8", "space_group": "C2/m", "property": "band gap", "method": {"name": "HSE06, without phonons or spin–orbit coupling", "program": "dft", "known_error": "In our tests HSE06 left no gap in two magnets that are measured to have one of about 1 eV or more."}, "notes": ["The calculation keeps the crystal's symmetry, so it could miss a gap that needs orbitals or charges to order, or atoms to pair.", "The remaining notes are on the crystal's structure and ground state.", "r²SCAN+rVV10 can give a metal moments that are too large, or that the real one lacks, and can choose the wrong order.", "r²SCAN's large moments on V made several metals' volumes over 5% too large in our tests."], "caution": "Some of these results are doubtful; see the notes after them.", "structure": {"cell": {"a": 20.05, "b": 3.94, "c": 9.732, "beta": 103.79}, "sites": [["Rb", "2a", 0, 0, 0], ["V", "2d", 0, 0.5, 0.5], ["V", "4i", 0.1526, 0, 0.4981], ["V", "4i", 0.2049, 0, 0.8316], ["Te", "4i", 0.0696, 0, 0.6755], ["Te", "4i", 0.2592, 0, 0.3473], ["Te", "4i", 0.334, 0, 0.0054], ["Te", "4i", 0.4113, 0, 0.6763]], "relaxed_in": "r²SCAN+rVV10", "starting_structure": "a calculated one, made by putting other elements into a structure from the Materials Project or the Crystallography Open Database and relaxing it with the learned potential PET-OMat"}, "values": {"band_gap_eV": 0.0}, "ground_state": {"method": "r²SCAN+rVV10", "program": "dft", "energy_above_hull_meV_per_atom": 0, "band_gap_eV": 0.0, "band_gap_with_spin_orbit_eV": 0.0, "magnetic_order": "ferromagnetic"}, "notes_on_the_results": {"notes": ["Neither spin has a gap at the Fermi level in HSE06.", "HSE06's state is the lower of two that were found with the d or f orbitals filled differently, by 2 meV per atom."]}, "run_times": {"this_property": ["HSE06 single point with band energies, 2 runs (14 atoms, 60 k-points, bands at 7 k-points, spin-polarised): 4.1 to 5.3 min each on 32 vCPUs (Intel Xeon).", "PBEsol+U single point, 6 runs (14 atoms, 10 k-points, spin-polarised): 14 to 29 s each on 4 vCPUs (Intel Xeon), summing to 2.2 min.", "PBEsol+U search for the lowest filling of the orbitals (14 atoms, 10 k-points, spin-polarised, light settings): 13 min on 4 vCPUs (Intel Xeon).", "Together these used 6.1 vCPU-hours."]}}